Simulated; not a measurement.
{"formula": "Sc2Cu", "space_group": "Cmcm", "property": "electric field gradients and quadrupole couplings", "method": {"name": "r²SCAN", "program": "dft", "known_error": "In our tests on 74 crystals, 83 quadrupole couplings of various elements lay typically 10% from the measured ones, and within 25% four times in five, though small ones can be far off."}, "notes": ["The gradients are for atoms at rest. Vzz is the tensor's principal value of largest size. A coupling is the size of eQVzz/h, for the isotope's tabulated quadrupole moment Q (Stone, IAEA, INDC(NDS)-0833, 2021). A site's number counts its element's sites in the structure's order."], "caution": "Some of these results are doubtful; see the notes after them.", "structure": {"cell": {"a": 3.288, "b": 14.916, "c": 4.752}, "sites": [["Sc", "4c", 0, 0.0785, 0.25], ["Sc", "4c", 0, 0.7816, 0.25], ["Cu", "4c", 0, 0.4277, 0.25]], "relaxed_in": "r²SCAN", "starting_structure": "a calculated one from the Alexandria database"}, "values": {"sites": {"Sc1": {"Vzz_1e21_V_per_m2": 0.84, "asymmetry": 0.43, "isotope": "45Sc", "quadrupole_coupling_size_MHz": 4.46, "highest_NQR_line_MHz": 0.937}, "Sc2": {"Vzz_1e21_V_per_m2": 3.98, "asymmetry": 0.03, "isotope": "45Sc", "quadrupole_coupling_size_MHz": 21.2, "highest_NQR_line_MHz": 4.54}, "Cu": {"Vzz_1e21_V_per_m2": -1.74, "asymmetry": 0.08, "Vzz_axis": "along c", "isotope": "63Cu", "quadrupole_coupling_size_MHz": 9.24, "highest_NQR_line_MHz": 4.62}}}, "ground_state": {"method": "r²SCAN", "program": "dft", "energy_above_hull_meV_per_atom": 68, "magnetic_order": "none"}, "notes_on_the_results": {"notes": ["By Löwdin's projections, Cu's d orbitals hold 9.69 electrons, and dxy + dx²−y² − (dxz + dyz)/2 − dz² is 0.00, with z along the axis of Vzz. These counts move charge from anions to cations, so they compare only between sites with like neighbours, and to about 0.03 electron. A positive imbalance makes Vzz more positive, but uneven p orbitals, which aren't counted, often outweigh it.", "At Sc1 and Sc2, a coarser mesh of k-points may change the gradient by up to a quarter, or by 0.04 × 10²¹ V/m² where it is small.", "The remaining notes are on the crystal's structure and ground state.", "The crystal lies 68 meV per atom above another structure of this formula, one built by analogy with a form of Sc₂Au, in space group Pnma."]}, "run_times": {"this_property": ["r²SCAN single point with electric field gradients, 2 runs (6 atoms): 12 s (1,800 k-points) and 20 s (3,600 k-points) on 16 vCPUs (Intel Xeon).", "r²SCAN single point (6 atoms, 864 k-points): 28 s on 4 vCPUs (Intel Xeon).", "Together these used 10 vCPU-minutes."]}}